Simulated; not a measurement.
{"material": "amorphous SiO₂/largely crystalline HfO₂ with an oxide layer of 50% Pb and 50% Ti", "family": "dipole layers between amorphous silica and largely crystalline hafnia", "design": {"dopant": "Ti", "codopant": "Pb", "share": 50}, "added_cations_1e14_per_cm2": {"Pb": 3.63, "Ti": 3.63}, "method": "Learned potentials made this structure. NEP89 quenched the two films, and PET-MAD relaxed them, and then, with every mass set to 25 u, melted the middle of the stack at 5000 K, held it at 3200 K for 4.5 ps, cooled it to 1400 K in 9 ps and then to 100 K, and relaxed it. r²SCAN at 500 eV (PAW, Γ point, dipole correction) then relaxed it for up to 12 steps, towards 0.12 eV/Å. Atoms tagged 0 stayed where the potentials put them, and those tagged 2 moved as one body. The undoped stacks' and crystalline oxides' values were calculated beforehand in the DFT code, with the same PAW files. A threshold shift is the vacuum step of a blank, which is the same stack with a layer of HfO₂, less this stack's.", "check_against_measurements": "This method missed its check: for six elements, differences between mean shifts were 0.32 V off, where 0.25 was allowed and predicting no change gives 0.44. That supports a large change's direction, and not its size. The other quantities are unchecked. No measured shift was compared for Pb. Measured with Ti alone, in other stacks: about +0.25 V for 1 nm of its oxide (Maeng et al., Applied Physics Letters 96, 082905, 2010).", "limits": "There is no silicon channel, gate metal or fixed charge, and the layer was put at the interface by hand. The potentials have no explicit long-range electrostatics. PET-MAD's energies favour large dipoles more than r²SCAN's do, so it probably exaggerates differences between layers. The slab's free faces can set its gap. The melt's height is fixed by an assumed volume for each oxide, which the added thickness mostly repeats.", "note": "This is one small glass. Its step scatters from glass to glass by 0.6 to 1.2 V, depending on the layer, so only the mean of many is a prediction. A state's shares are as the DFT code divides it among the atoms, and another division would give other shares.", "zero_of_the_shifts": "The blank only adds HfO₂ to HfO₂, which should shift nothing, yet its vacuum step lies 0.26 ± 0.05 V from that of the stack with no layer, for an unknown cause. So the zero of these shifts is unsure by about that much, and those from the blank were mostly more negative than the measured ones.", "threshold_shift_of_all_cells_V": {"mean": -0.456, "standard_error": 0.061, "cells": 127, "mean_from_the_stack_with_no_layer": -0.196}, "r2SCAN": {"vacuum_step_hafnia_less_silica_eV": -1.502, "slab_gap_eV": 3.361, "highest_filled_state_shares": {"O": 0.94, "Si": 0.0, "Hf": 0.05, "Ti": 0.01, "Pb": 0.01}, "lowest_empty_state_shares": {"O": 0.24, "Si": 0.01, "Hf": 0.02, "Ti": 0.66, "Pb": 0.08}, "threshold_shift_V": 0.356, "largest_force_left_eV_per_angstrom": 0.102, "dopants": {"Pb": {"effective_coordination_number": 3.18, "oxygen_bond_angstrom": 2.303, "share_of_its_oxygens_on_Si": 0.17, "share_of_its_oxygens_on_Hf": 0.67}, "Ti": {"effective_coordination_number": 3.96, "oxygen_bond_angstrom": 1.824, "share_of_its_oxygens_on_Si": 0.47, "share_of_its_oxygens_on_Hf": 0.33}}, "Si_O_Si_bridges": 44, "oxygens_on_one_Si": 8, "O_O_bonds": 0}, "structure_from_the_learned_potentials": {"cell_angstrom": [10.5, 10.5, 29.0], "elements": "O O O O O O O O O Si O O Si Si O Si Si Si O O O O O O O Si O O O O O Si O O O O O O O O O O Si Si Si O Si O O O Si O O O Si Si O O Si Si Si O Si O Si Si O O Si O Si Si O Hf O O Hf Hf Hf O O Hf Hf O O O O Hf O O O O Hf Hf Hf Hf Hf O O O O Hf Hf O O O Hf O Hf O O O Hf Hf O O Hf O O Hf O Hf O O O Hf Hf O O O O O O Hf O O O O O O O O O O Ti O O O O O O O Pb O O Pb O O Ti Pb O Pb Ti Ti", "tags": "01101110110101000101001000100111001000011100110111111101000100000100111121112212122111121122111111222112222212221121222222121221111122122212111111111111111111111111", "positions_angstrom": [[2.528, 2.356, 7.635], [2.669, 7.614, 10.965], [9.708, 0.762, 10.16], [9.384, 2.866, 5.362], [2.596, 3.191, 12.232], [0.808, 4.784, 11.289], [9.861, 8.422, 13.532], [5.701, 1.542, 8.02], [4.425, 1.652, 10.157], [1.632, 7.882, 9.759], [9.777, 0.232, 5.632], [0.37, 6.95, 10.04], [1.121, 2.605, 8.409], [9.83, 1.098, 11.742], [4.651, 5.591, 5.092], [5.046, 5.304, 8.247], [5.757, 1.38, 6.408], [9.918, 9.729, 9.668], [10.267, 6.33, 7.448], [8.324, 1.046, 12.348], [6.161, 8.542, 7.75], [0.676, 4.146, 8.252], [4.753, 7.831, 12.483], [8.3, 8.687, 6.08], [2.06, 7.514, 8.233], [2.782, 2.344, 6.016], [3.295, 0.074, 11.852], [6.246, 7.569, 5.307], [6.214, 5.723, 7.215], [9.152, 8.85, 10.844], [1.019, 9.384, 9.738], [10.134, 5.777, 10.826], [2.756, 3.814, 5.329], [6.211, 10.37, 5.933], [7.018, 2.095, 10.167], [10.495, 1.789, 7.568], [9.468, 9.701, 8.086], [2.093, 6.323, 5.923], [4.251, 1.66, 5.794], [4.541, 9.422, 9.686], [1.402, 2.419, 9.985], [6.465, 7.8, 10.39], [6.706, 8.83, 6.253], [8.045, 3.649, 5.949], [3.175, 7.455, 12.512], [6.199, 5.708, 12.141], [3.29, 5.213, 5.911], [7.405, 8.025, 12.741], [10.413, 2.568, 12.086], [4.696, 6.702, 9.016], [4.51, 0.148, 10.797], [5.436, 4.011, 9.161], [5.948, 0.128, 11.593], [9.265, 6.411, 12.001], [1.117, 7.121, 6.962], [6.907, 1.432, 11.658], [1.428, 1.684, 5.368], [7.371, 4.934, 5.12], [9.78, 4.975, 8.214], [1.227, 3.231, 11.383], [6.162, 5.963, 5.61], [6.855, 2.518, 5.972], [9.676, 9.382, 6.516], [8.59, 4.231, 7.389], [10.389, 1.69, 5.936], [5.459, 8.148, 9.168], [3.717, 4.89, 7.441], [0.492, 8.458, 6.27], [6.196, 7.328, 11.925], [9.176, 5.107, 9.704], [5.631, 2.406, 9.361], [8.976, 8.02, 12.279], [3.491, 9.232, 23.908], [3.332, 4.407, 18.421], [10.455, 5.64, 20.2], [9.954, 4.441, 16.298], [1.742, 2.831, 23.477], [1.742, 8.08, 23.475], [10.374, 4.318, 18.31], [6.994, 6.791, 23.844], [5.192, 5.332, 18.421], [3.491, 5.416, 22.377], [5.242, 8.079, 23.476], [3.488, 2.973, 19.764], [7.95, 4.283, 14.085], [8.672, 5.673, 18.272], [6.983, 5.636, 20.276], [10.495, 0.167, 22.376], [10.193, 8.133, 19.586], [1.577, 3.104, 17.931], [10.49, 3.982, 23.901], [5.24, 9.547, 22.088], [1.664, 1.827, 19.752], [5.453, 1.626, 19.784], [5.299, 6.907, 19.668], [0.126, 9.673, 18.321], [7.061, 4.248, 18.652], [4.483, 8.137, 18.414], [10.493, 6.792, 23.844], [3.493, 1.542, 23.85], [1.742, 4.296, 22.086], [3.556, 9.918, 18.299], [2.376, 1.898, 16.312], [8.744, 9.55, 22.084], [1.744, 1.569, 21.896], [8.745, 6.821, 21.889], [8.742, 2.829, 23.47], [10.493, 9.234, 23.901], [8.751, 1.632, 19.765], [6.989, 3.98, 23.897], [5.238, 1.568, 21.89], [6.993, 1.54, 23.841], [8.641, 6.939, 19.828], [1.55, 6.948, 19.754], [5.242, 6.818, 21.892], [0.087, 0.411, 20.225], [5.24, 2.83, 23.471], [8.741, 4.299, 22.082], [8.747, 1.571, 21.888], [10.491, 5.415, 22.375], [1.744, 6.818, 21.892], [6.992, 0.164, 22.375], [10.494, 2.943, 19.921], [3.492, 3.983, 23.903], [3.704, 0.514, 16.62], [6.991, 5.416, 22.375], [3.492, 0.165, 22.381], [6.646, 1.879, 15.51], [7.069, 2.93, 20.175], [5.449, 0.116, 18.495], [6.878, 4.467, 16.534], [3.433, 0.411, 20.124], [1.745, 9.544, 22.084], [8.743, 8.082, 23.472], [7.08, 0.453, 20.343], [3.492, 6.791, 23.847], [10.492, 1.541, 23.847], [5.239, 4.297, 22.081], [1.588, 0.638, 18.003], [6.992, 9.232, 23.901], [8.708, 3.016, 18.177], [10.371, 8.887, 16.586], [5.802, 2.716, 18.06], [1.968, 8.643, 18.785], [3.093, 4.206, 13.694], [4.905, 4.068, 14.366], [7.072, 8.015, 19.252], [3.798, 3.348, 16.729], [2.902, 6.001, 13.182], [3.396, 5.953, 20.171], [8.845, 0.214, 18.263], [1.915, 0.82, 14.618], [8.903, 2.52, 15.371], [0.396, 0.085, 12.388], [2.064, 3.546, 14.895], [8.39, 5.901, 15.746], [6.234, 2.631, 12.497], [1.659, 5.637, 18.222], [5.673, 3.131, 16.196], [7.045, 9.544, 17.463], [2.378, 8.541, 13.469], [0.679, 7.562, 15.036], [6.405, 4.247, 13.223], [2.016, 10.367, 13.133]]}, "structure_after_r2SCAN": {"cell_angstrom": [10.5, 10.5, 29.0], "elements": "O O O O O O O O O Si O O Si Si O Si Si Si O O O O O O O Si O O O O O Si O O O O O O O O O O Si Si Si O Si O O O Si O O O Si Si O O Si Si Si O Si O Si Si O O Si O Si Si O Hf O O Hf Hf Hf O O Hf Hf O O O O Hf O O O O Hf Hf Hf Hf Hf O O O O Hf Hf O O O Hf O Hf O O O Hf Hf O O Hf O O Hf O Hf O O O Hf Hf O O O O O O Hf O O O O O O O O O O Ti O O O O O O O Pb O O Pb O O Ti Pb O Pb Ti Ti", "tags": "01101110110101000101001000100111001000011100110111111101000100000100111121112212122111121122111111222112222212221121222222121221111122122212111111111111111111111111", "positions_angstrom": [[2.528, 2.356, 7.635], [2.672, 7.754, 10.958], [9.709, 0.797, 10.16], [9.384, 2.866, 5.362], [2.616, 3.268, 12.177], [0.802, 4.819, 11.272], [9.834, 8.468, 13.541], [5.701, 1.542, 8.02], [4.443, 1.686, 10.15], [1.63, 7.941, 9.744], [9.777, 0.232, 5.632], [0.381, 7.001, 10.052], [1.121, 2.605, 8.409], [9.84, 1.127, 11.746], [4.651, 5.591, 5.092], [5.046, 5.304, 8.247], [5.757, 1.38, 6.408], [9.916, 9.766, 9.663], [10.267, 6.33, 7.448], [8.335, 1.053, 12.343], [6.161, 8.542, 7.75], [0.676, 4.146, 8.252], [4.761, 7.944, 12.481], [8.3, 8.687, 6.08], [2.06, 7.514, 8.233], [2.782, 2.344, 6.016], [3.311, 0.119, 11.816], [6.246, 7.569, 5.307], [6.214, 5.723, 7.215], [9.154, 8.888, 10.842], [1.018, 9.438, 9.698], [10.138, 5.823, 10.817], [2.756, 3.814, 5.329], [6.211, 10.37, 5.933], [7.041, 2.114, 10.158], [10.495, 1.789, 7.568], [9.468, 9.701, 8.086], [2.093, 6.323, 5.923], [4.251, 1.66, 5.794], [4.539, 9.45, 9.661], [1.406, 2.427, 9.982], [6.47, 7.854, 10.374], [6.706, 8.83, 6.253], [8.045, 3.649, 5.949], [3.168, 7.636, 12.504], [6.134, 5.77, 12.071], [3.29, 5.213, 5.911], [7.4, 8.045, 12.736], [10.421, 2.601, 12.073], [4.701, 6.706, 9.023], [4.529, 0.178, 10.769], [5.451, 4.022, 9.158], [5.967, 0.142, 11.563], [9.268, 6.452, 11.995], [1.117, 7.121, 6.962], [6.926, 1.447, 11.646], [1.428, 1.684, 5.368], [7.371, 4.934, 5.12], [9.78, 4.975, 8.214], [1.223, 3.268, 11.36], [6.162, 5.963, 5.61], [6.855, 2.518, 5.972], [9.676, 9.382, 6.516], [8.59, 4.231, 7.389], [10.389, 1.69, 5.936], [5.449, 8.164, 9.158], [3.717, 4.89, 7.441], [0.492, 8.458, 6.27], [6.179, 7.392, 11.903], [9.18, 5.144, 9.701], [5.653, 2.42, 9.351], [8.975, 8.059, 12.273], [3.302, 9.792, 23.795], [3.147, 4.917, 18.288], [10.266, 6.174, 20.097], [9.814, 4.911, 16.206], [1.553, 3.391, 23.365], [1.553, 8.64, 23.362], [10.203, 4.846, 18.21], [6.804, 7.351, 23.731], [5.009, 5.85, 18.299], [3.302, 5.976, 22.264], [5.053, 8.639, 23.363], [3.288, 3.512, 19.659], [7.844, 4.44, 14.056], [8.472, 6.146, 18.162], [6.779, 6.153, 20.16], [10.306, 0.727, 22.264], [9.976, 8.599, 19.327], [1.398, 3.614, 17.829], [10.3, 4.542, 23.788], [5.051, 10.107, 21.975], [1.484, 2.36, 19.639], [5.264, 2.135, 19.694], [5.105, 7.424, 19.536], [-0.02, 10.185, 18.179], [6.86, 4.76, 18.528], [4.258, 8.623, 18.266], [10.304, 7.352, 23.731], [3.304, 2.102, 23.737], [1.553, 4.856, 21.973], [3.391, 10.426, 18.214], [2.228, 2.348, 16.206], [8.555, 10.11, 21.971], [1.555, 2.129, 21.783], [8.556, 7.381, 21.777], [8.553, 3.389, 23.358], [10.304, 9.794, 23.789], [8.57, 2.131, 19.635], [6.8, 4.54, 23.784], [5.049, 2.128, 21.777], [6.804, 2.1, 23.728], [8.431, 7.443, 19.697], [1.364, 7.466, 19.646], [5.053, 7.378, 21.78], [-0.102, 0.938, 20.1], [5.051, 3.39, 23.358], [8.552, 4.859, 21.97], [8.558, 2.131, 21.775], [10.302, 5.975, 22.263], [1.555, 7.378, 21.78], [6.803, 0.724, 22.262], [10.298, 3.474, 19.802], [3.303, 4.543, 23.791], [3.633, 1.071, 16.564], [6.802, 5.976, 22.263], [3.303, 0.725, 22.268], [6.586, 2.196, 15.649], [6.898, 3.455, 20.053], [5.28, 0.577, 18.461], [6.639, 4.891, 16.41], [3.256, 0.956, 20.025], [1.556, 10.104, 21.971], [8.554, 8.642, 23.359], [6.922, 0.979, 20.228], [3.302, 7.351, 23.735], [10.303, 2.101, 23.735], [5.05, 4.857, 21.968], [1.449, 1.15, 17.883], [6.803, 9.792, 23.788], [8.517, 3.491, 18.026], [10.49, 9.363, 16.447], [5.559, 3.216, 18.002], [1.8, 9.227, 18.852], [3.023, 4.39, 13.582], [4.816, 4.176, 14.247], [6.869, 8.513, 19.1], [3.606, 3.862, 16.604], [2.852, 6.174, 13.127], [3.205, 6.474, 20.056], [8.693, 0.716, 18.094], [1.957, 1.114, 14.529], [8.804, 2.815, 15.565], [0.414, 0.119, 12.392], [1.872, 3.849, 14.737], [8.202, 6.25, 15.492], [6.252, 2.634, 12.501], [1.472, 6.17, 18.095], [5.504, 3.487, 16.129], [6.835, 10.092, 17.29], [2.409, 8.713, 13.503], [0.711, 7.797, 15.097], [6.348, 4.3, 13.139], [2.052, 10.547, 13.131]]}, "run_times": ["melt and quench of 2 cells with the learned potential PET-MAD, 64 runs (164 atoms): 3,334 to 6,077 s each on 4 vCPUs (AMD EPYC).", "r²SCAN relaxation, 127 runs (164 atoms): 115 to 1,108 s each on 16 vCPUs (AMD EPYC, Intel Xeon).", "HSE06 single point, 4 runs (164 atoms): 477 to 693 s each on 16 vCPUs (AMD EPYC)."]}